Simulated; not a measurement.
{"formula": "Sc4Si2N", "space_group": "I4/mmm", "property": "magnetic moments under pressure", "method": {"name": "r²SCAN, from cells of slightly less and more volume with the shape and atoms relaxed, at 0 K", "program": "dft", "known_error": "In our tests of r²SCAN on three strongly magnetic metals, the net moment's fall with pressure was within 12% of the measured one in two of them, but three times too small in YFe₂, and in 29 crystals whose d ln m/d ln V was 1 or more, another meta-GGA found no magnetic order in half, and typically differed by a factor of two in the rest."}, "caution": "The crystal's structure or ground state is in some doubt; see the notes after the results.", "structure": {"cell": {"a": 4.218, "c": 14.206}, "sites": [["Sc", "4c", 0, 0.5, 0], ["Sc", "4e", 0, 0, 0.1651], ["Si", "4e", 0, 0, 0.3604], ["N", "2a", 0, 0, 0]], "relaxed_in": "r²SCAN", "starting_structure": "a calculated one from the Alexandria database"}, "values": {"log_moment_slope_with_log_volume": 2.19, "hydrostatic_bulk_modulus_GPa": 107}, "ground_state": {"method": "r²SCAN", "program": "dft", "energy_above_hull_meV_per_atom": 94, "magnetic_order": "ferromagnetic", "kind_of_order_is_decided_in_this_method": false}, "notes_on_the_results": {"notes": ["With 2% less and more volume (steps of 0.02 in ln V), and the shape and atoms relaxed, in the same magnetic order, the pressure changes by +2.23 and −2.06 GPa, which is a bulk modulus of 107 GPa. Each 1% of volume changes a by 0.32% and c by 0.36%.", "The integral of the spin density's size, which is 0.11 μB per atom, changes by −4.58% when squeezed and by +4.17% when stretched, so d ln m/d ln V is 2.19. The net moment changes by −0.026 and +0.023 μB per formula unit.", "The remaining notes are on the crystal's structure and ground state.", "The magnetic order is undecided, since the lowest states are too close to rank with confidence. DFT often gives a metal weak moments that the real one lacks, so this one's may not be real."]}, "run_times": {"this_property": ["r²SCAN relaxation in a fixed cell, 5 runs (7 atoms, 800 k-points, spin-polarised): from 10 s (2 steps) to 22 s (4 steps) on 16 vCPUs (AMD EPYC), summing to 70 s."]}}